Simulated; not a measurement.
{"formula": "Pr2O2Te", "space_group": "I4/mmm", "property": "lattice thermal conductivity", "of": {"temperature_K": 300}, "method": {"name": "the phonons' Boltzmann equation with three-phonon, four-phonon and isotope scattering, and wave-like tunnelling between branches, on forces from r²SCAN", "program": "Our DFT code, phono3py 4.13 and FourPhonon 1.3, with our own scripts for the force constants", "known_error": "In our test of r²SCAN near 300 K on 44 crystals that are bonded in three dimensions, it lay typically 13% above single crystals' measured values and 50% above polycrystals', and one in ten was off by a factor of 2."}, "notes": ["The conductivity is a mean over directions, for the perfect lattice as it is at 0 K, whether or not that survives to this temperature.", "The force constants were fitted to the forces in 102 randomly displaced supercells, with Born charges found by perturbation theory in our DFT code with r²SCAN.", "The strongest bonds set the cubic forces' share, which says little of a loosely held atom.", "The carriers' medians are weighted by the heat that each mode carries, and that of the free path needn't be the product of the other two. These medians follow whichever modes still carry the heat, so more scattering can raise them.", "The carriers' speed along a direction is only its part that way, and the figures that name no direction are of the mean.", "Branches are counted from the lowest at each wavevector.", "The phonons' mesh has 2,890 wavevectors, and a listed mode's share of the heat is that of all its equivalent wavevectors together. The modes nearest Γ also stand for the longer waves that the mesh misses, so their shares, and those of the lowest frequencies, depend on the mesh.", "Tunnelling between branches is in the conductivity, and is left out of the shares of the heat and of the medians.", "The grains' walls are taken to scatter every phonon. The values by axis within one grain include tunnelling.", "The 4f levels of Pr, which scatter phonons and hold heat in a real crystal, are left out.", "Wavevectors q are in the reciprocal axes of the conventional cell.", "Our tests of these vibrations against measurement had no crystal with a partly filled 4f shell in the core.", "The values leave out spin–orbit coupling.", "The remaining notes are on the crystal's structure and ground state.", "Pr is calculated as trivalent, with its 4f electrons held in the core, so their moment and levels are left out. Its PAW file is pslibrary's, regenerated with an added f projector that was set by agreement with VASP.", "Pr's filled 4f level can really lie above the anions' bands, and narrow the gap greatly.", "The gap in r²SCAN is usually too narrow, unless a real 4f level lies inside it.", "With spin–orbit coupling a gap in r²SCAN is usually too narrow, so it needn't be nearer the real one than the gap without.", "The ground state's values with spin–orbit coupling are our DFT code's without it, plus the changes that VASP finds in r²SCAN, since our DFT code can't add it with our PAW files that hold 4f electrons in the core."], "caution": "The crystal's structure or ground state is in some doubt; see the notes after the results.", "values": {"conductivity_W_per_m_K": 7.4, "conductivity_by_axis_W_per_m_K": {"a": 9.3, "b": 9.3, "c": 3.4}, "isotopically_pure_conductivity_W_per_m_K": 7.5, "conductivity_in_100_nm_grains_W_per_m_K": 5.5, "conductivity_by_axis_within_one_100_nm_grain_W_per_m_K": {"a": 7.2, "b": 7.2, "c": 2.1}, "frequency_below_which_heat_is_carried_in_100_nm_grains_cm-1": {"50%": 84, "90%": 386}, "percent_of_heat_by_the_lowest_three_branches_in_100_nm_grains": 47, "lattice_thermal_diffusivity_mm2_per_s": 4.5, "isochoric_heat_capacity_MJ_per_m3_K": 1.65, "heat_carriers": {"median_free_path_nm": 17, "median_speed_km_per_s": 2.3, "median_lifetime_ps": 9.0, "percent_of_heat_capacity_that_carries_half_the_heat": 7.0}, "heat_carriers_along_the_best_direction": {"median_speed_km_per_s": 1.8, "median_lifetime_ps": 8.2, "percent_of_heat_capacity_that_carries_half_the_heat": 5.5}, "heat_carriers_along_the_worst_direction": {"median_speed_km_per_s": 1.8, "median_lifetime_ps": 17, "percent_of_heat_capacity_that_carries_half_the_heat": 0.47}, "frequency_below_which_heat_is_carried_cm-1": {"50%": 73, "90%": 374}, "percent_of_heat_by_frequency_cm-1": {"0 to 50": 29, "50 to 100": 39, "100 to 150": 11, "150 to 200": 4, "200 to 250": 0, "250 to 300": 0, "300 to 350": 3, "350 to 400": 9, "400 to 450": 3, "over 450": 2}, "percent_of_heat_by_branch": {"1": 11, "2": 27, "3": 19, "4": 7, "5": 5, "6": 4, "7 to 15": 26}, "modes_that_carry_the_most_heat": [{"branch": 3, "at": "q = (1/17, 0, 0)", "equivalent_wavevectors": 4, "frequency_cm-1": 23, "speed_km_per_s": 4.8, "lifetime_ps": 110, "percent_of_heat": 3.5}, {"branch": 2, "at": "q = (1/17, 0, 1/5)", "equivalent_wavevectors": 8, "frequency_cm-1": 19, "speed_km_per_s": 2.7, "lifetime_ps": 140, "percent_of_heat": 2.4}, {"branch": 2, "at": "q = (1/17, 1/17, 0)", "equivalent_wavevectors": 4, "frequency_cm-1": 20, "speed_km_per_s": 3.0, "lifetime_ps": 210, "percent_of_heat": 2.2}, {"branch": 3, "at": "q = (0, 0, 1/5)", "equivalent_wavevectors": 2, "frequency_cm-1": 21, "speed_km_per_s": 4.1, "lifetime_ps": 91, "percent_of_heat": 1.2}, {"branch": 2, "at": "q = (1/17, 0, 0)", "equivalent_wavevectors": 4, "frequency_cm-1": 13, "speed_km_per_s": 2.6, "lifetime_ps": 110, "percent_of_heat": 1.1}, {"branch": 3, "at": "q = (2/17, 0, 0)", "equivalent_wavevectors": 4, "frequency_cm-1": 46, "speed_km_per_s": 4.5, "lifetime_ps": 49, "percent_of_heat": 1.0}, {"branch": 3, "at": "q = (1/17, 1/17, 0)", "equivalent_wavevectors": 4, "frequency_cm-1": 31, "speed_km_per_s": 4.3, "lifetime_ps": 37, "percent_of_heat": 0.8}, {"branch": 2, "at": "q = (2/17, 2/17, 0)", "equivalent_wavevectors": 4, "frequency_cm-1": 40, "speed_km_per_s": 2.8, "lifetime_ps": 120, "percent_of_heat": 0.8}], "heat_capacity_weighted_anharmonic_linewidth_percent_of_frequency": 1.3, "cubic_forces_at_classical_thermal_displacements_percent_of_harmonic": 15, "four_phonon_percent_of_heat_carrying_phonons_scattering": 15, "tunnelling_percent_of_conductivity": 1}, "structure": {"cell": {"a": 4.097, "c": 13.063}, "sites": [["Pr", "4e", 0, 0, 0.3406], ["O", "4d", 0, 0.5, 0.25], ["Te", "2a", 0, 0, 0]], "relaxed_in": "r²SCAN", "starting_structure": "a measured one from the Crystallography Open Database"}, "ground_state": {"method": "r²SCAN", "program": "our DFT code", "energy_above_hull_meV_per_atom": 0, "magnetic_order_without_4f_moments": "none"}, "notes_on_the_results": {"notes": ["The conductivity would be 23% higher without four-phonon scattering, and 6% lower in the relaxation-time approximation.", "Our own correction for the longest sound waves, which phono3py's mesh samples poorly, gives 5% of the conductivity.", "By the fitted force constants, the lowest optical mode at Γ is 69 cm⁻¹, moving the atoms mostly perpendicular to c, with 71% of its kinetic energy on Te and 27% on Pr; and the lowest mode of the waves that double the cell, at the zone-boundary point q = (0, 0, 1), is 34 cm⁻¹, moving the atoms mostly perpendicular to c, with 91% of its kinetic energy on Pr. Under 40 cm⁻¹ the fit can be off by tens of cm⁻¹, and can hide a weak instability. A mode can be low because its atoms are heavy, so these shares needn't show which atom is held most loosely.", "A separate calculation of its harmonic spectrum, by frozen waves, found no imaginary mode at its own wavevectors.", "The remaining notes are on the crystal's structure and ground state.", "The ground state's band edges weren't searched for again with spin–orbit coupling, so its gap with that may be too wide."]}, "run_times": {"this_property": ["Drawing of randomly displaced supercells: 1 s on 4 vCPUs (Intel Xeon).", "Our DFT code, r²SCAN single point, 106 runs: from 12 s (20 atoms, 6 k-points) to 39 s (30 atoms, 2×2×2 k-mesh) on 4 vCPUs, summing to 38 min.", "Our DFT code, r²SCAN DFPT permittivity and Born charges with their ground state (5 atoms, 147 k-points, 256-point k-mesh for the field's response in a reduced basis, 1,872-point k-mesh for the sum of the electric susceptibility): 1.8 min on 4 vCPUs (AMD EPYC 9R45).", "phono3py and FourPhonon, phonon Boltzmann transport with three-phonon scattering and randomly sampled four-phonon processes, after a fit of force constants to given forces (5 atoms, 2,890 three-phonon q-points): 2.6 min on 16 vCPUs (AMD EPYC).", "Together these used 3.4 vCPU-hours."]}}